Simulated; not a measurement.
{"formula": "Ba4WN4I2", "space_group": "P2_1", "property": "relaxed structure and formation energy", "method": {"name": "r²SCAN+rVV10", "program": "dft"}, "notes": ["A learned potential took the relaxation's first steps, and DFT finished it. No distortion of lower symmetry was looked for, except any that an order of spins or orbitals brings, so the crystal may be unstable against one.", "The values with spin–orbit coupling rest on a further run, with no atom moved. All the others leave it out.", "The hull is built from a list of measured and predicted phases of these elements, in the same method. Most of those were relaxed by a learned potential and then loosely by DFT, which in a few left the potential's cell as it was.", "In our tests the cohesive energies of 22 transition metals missed by 0.4 eV per atom on average, and a compound carries its elements' errors in proportion.", "A label such as Ba1 counts that element's sites, in the structure's order.", "The formation energy is relative to bcc Ba, bcc W, N₂ molecules and solid I₂.", "Our list of phases has no other structure of this formula, so none was compared.", "The gap in r²SCAN+rVV10 is typically 20 to 30% too narrow, by our tests."], "values": {"formation_energy_eV_per_atom": -1.462, "energy_above_hull_meV_per_atom": 0, "cohesive_energy_eV_per_atom": 5.04, "band_gap_eV": 2.85, "gap_is_direct": false, "least_direct_gap_eV": 2.9, "density_g_per_cm3": 5.64, "volume_Å3_per_atom": 27.9, "magnetic_order": "none", "formation_energy_with_spin_orbit_eV_per_atom": -1.454, "band_gap_with_spin_orbit_eV": 2.85, "least_direct_gap_with_spin_orbit_eV": 2.89, "dimensions_of_bonding": 3, "is_polar": true, "nearest_neighbours_Å": {"W–N": 1.85, "Ba–N": 2.64, "Ba–I": 3.33}, "neighbours": {"Ba1": "6 N (5 at 2.76 to 3.09 and 1 at 3.73 Å), 3 W (1 at 3.36, 1 at 3.54 and 1 at 3.82 Å), 2 I at 3.64 and 3.83 Å and 2 Ba at 3.69 and 3.80 Å [1 more N at 3.95 Å]", "Ba2": "2 N at 2.66 and 2.67 Å (68° apart), 1 W at 3.32 Å and 5 I (4 at 3.33 to 3.67 and 1 at 4.34 Å) [1 more I at 4.68 Å]", "Ba3": "4 N at 2.64 to 2.83 Å and 2 I at 3.66 and 3.74 Å [BaN₄I₂ octahedron, angles 75 to 117°]", "Ba4": "7 N at 2.75 to 3.54 Å, 3 W (1 at 3.30, 1 at 3.52 and 1 at 3.78 Å), 2 I at 3.50 and 4.30 Å and 5 Ba at 3.69 to 4.12 Å", "W": "4 N (1 at 1.85, 2 at 1.87 and 1 at 1.89 Å) [WN₄ tetrahedron, angles 107 to 114°]", "N1": "1 W at 1.85 Å and 4 Ba (3 at 2.66 to 2.94 and 1 at 3.73 Å)", "N2 and N4": "1 W at 1.87 to 1.89 Å and 5 Ba (4 at 2.67 to 3.10 and 1 at 3.46 to 3.54 Å)", "N3": "1 W at 1.87 Å and 5 Ba at 2.64 to 3.09 Å", "I1": "5 Ba (4 at 3.33 to 3.67 and 1 at 4.30 Å)", "I2": "6 Ba (5 at 3.50 to 3.83 and 1 at 4.34 Å)"}, "lowest_mixture_of_other_formulas": [{"formula": "Ba3WN4", "space_group": "Pbca", "share_of_atoms": 0.727, "formation_energy_eV_per_atom": -1.186, "structure_is_from": "the Materials Project"}, {"formula": "BaI2", "space_group": "Pnma", "share_of_atoms": 0.273, "formation_energy_eV_per_atom": -2.096, "structure_is_from": "the Materials Project"}], "energy_above_that_mixture_meV_per_atom": -29}, "structure": {"cell": {"a": 8.463, "b": 6.317, "c": 11.579, "beta": 97.55}, "sites": [["Ba", "2a", 0.0029, 0, 0.3737], ["Ba", "2a", 0.2425, 0.4498, 0.1268], ["Ba", "2a", 0.2627, 0.9813, 0.6913], ["Ba", "2a", 0.4414, 0.9503, 0.4047], ["W", "2a", 0.2269, 0.4748, 0.4112], ["N", "2a", 0.0573, 0.4343, 0.2955], ["N", "2a", 0.2117, 0.7242, 0.4992], ["N", "2a", 0.2411, 0.2389, 0.5101], ["N", "2a", 0.4101, 0.4961, 0.3374], ["I", "2a", 0.1214, 0.9494, 0.0843], ["I", "2a", 0.3747, 0.4887, 0.8477]], "relaxed_in": "r²SCAN+rVV10", "before_relaxation": {"source": "a guess, made by putting other elements into another crystal's structure, and relaxing or resizing it with learned potentials", "space_group": "P2_1", "cell": {"a": 8.494, "b": 6.331, "c": 11.746, "beta": 97.11}, "sites": [["Ba", "2a", 0.0068, 0, 0.3757], ["Ba", "2a", 0.2391, 0.4608, 0.1286], ["Ba", "2a", 0.2637, 0.9816, 0.6878], ["Ba", "2a", 0.4453, 0.9517, 0.4034], ["W", "2a", 0.2284, 0.4761, 0.411], ["N", "2a", 0.0571, 0.4391, 0.2997], ["N", "2a", 0.2159, 0.7243, 0.4991], ["N", "2a", 0.2435, 0.2387, 0.5079], ["N", "2a", 0.4092, 0.4992, 0.3356], ["I", "2a", 0.1193, 0.9603, 0.087], ["I", "2a", 0.3689, 0.4861, 0.8461]]}}, "notes_on_the_results": {"notes": ["Through its 2 to 7 N and 2 to 5 I, each Ba shares faces with 1 to 8 Ba and 0 to 1 W, edges with 1 to 7 Ba and 0 to 3 W, and corners with 6 to 12 Ba and 0 to 4 W. Through its 4 N, W shares a face with 1 Ba, edges with 6 Ba, and corners with 4 Ba.", "The relaxed crystal is itself among the listed phases, one built by analogy with a form of Ba₄WN₄Cl₂.", "No moments survive from a start with parallel spins.", "The band gap is indirect, from a point near k = (0, 0.3, 0) to Γ. At their nearest, the two edges' k-points lie 0.30 Å⁻¹ apart. The least direct gap lies at Γ. Here k is in the reciprocal axes of the conventional cell."], "on_the_method": {"known_error": "On compounds with a large volume per atom in our tests, it missed measured formation enthalpies by 0.06 eV per atom and volumes by 1.7% on average. Its competing phases and elements may have used any of our builds. Put on one zero, their energies agreed within 0.13 meV per atom in nine of ten, but about one magnetic run in fifty ended in another state."}}, "run_times": {"relaxation_and_ground_state": ["The learned potential PET-MAD, first guess at the structure, which DFT may not use (22 atoms): 10 s on 4 vCPUs (AMD EPYC).", "r²SCAN+rVV10 single point, 2 runs (22 atoms): 19 s (18 k-points, spin-polarised) and 42 s (72 k-points) on 16 vCPUs (Intel Xeon).", "r²SCAN+rVV10 single point (22 atoms, 12 k-points): 24 s on 4 vCPUs (Intel Xeon).", "r²SCAN+rVV10 relaxation (22 atoms, 18 k-points, 6 steps): 29 s on 16 vCPUs (Intel Xeon).", "r²SCAN+rVV10 single point with band energies, 2 runs (22 atoms, 18 k-points): 25 s (bands at 22 k-points) and 56 s (bands at 67 k-points) on 16 vCPUs (Intel Xeon).", "r²SCAN+rVV10+SOC single point with band energies (22 atoms, 12 k-points, bands at 13 k-points): 64 s on 16 vCPUs (Intel Xeon).", "Together these used 65 vCPU-minutes."]}}